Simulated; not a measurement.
{"formula": "LaTa2O5N", "space_group": "P2_1", "property": "band gap", "method": {"name": "HSE06, without phonons or spin–orbit coupling, but for the values that name the coupling", "program": "dft", "known_error": "In our tests on 25 oxides of early transition metals to which it gave 2 to 4 eV, HSE06 missed the measured gap, mostly an edge of absorption, by 0.4 eV on average, and was usually too wide."}, "notes": ["The change that spin–orbit coupling makes to the gap is from HSE06 made self-consistent with it.", "Coordinates of k are in the reciprocal axes of the conventional cell."], "structure": {"cell": {"a": 5.508, "b": 11.182, "c": 7.665, "beta": 90.1}, "sites": [["La", "2a", 0.2038, 0, -0.0008], ["La", "2a", 0.2912, 0.9258, 0.5009], ["Ta", "2a", 0.2072, 0.3189, 0.2525], ["Ta", "2a", 0.2222, 0.3249, 0.747], ["Ta", "2a", 0.2864, 0.6178, 0.7436], ["Ta", "2a", 0.2912, 0.61, 0.253], ["O", "2a", 0.0248, 0.496, 0.2853], ["O", "2a", 0.0307, 0.4921, 0.7165], ["O", "2a", 0.1059, 0.3474, 0.9994], ["O", "2a", 0.1199, 0.7556, 0.2987], ["O", "2a", 0.2089, 0.6099, 0.0012], ["O", "2a", 0.3789, 0.1739, 0.1916], ["O", "2a", 0.3818, 0.1762, 0.809], ["O", "2a", 0.3998, 0.5907, 0.4989], ["O", "2a", 0.4749, 0.4468, 0.2139], ["O", "2a", 0.4885, 0.4375, 0.788], ["N", "2a", 0.1245, 0.7603, 0.6997], ["N", "2a", 0.2979, 0.3216, 0.5008]], "relaxed_in": "r²SCAN", "starting_structure": "a calculated one from the Materials Project"}, "values": {"band_gap_eV": 3.66, "gap_type": "indirect", "valence_top_at": "zone-boundary point k = (0, 0, 0.5)", "conduction_bottom_at": "Γ", "least_direct_gap_eV": 3.78, "least_direct_gap_at": "Γ", "band_gap_with_spin_orbit_eV": 3.63, "least_direct_gap_with_spin_orbit_eV": 3.76}, "ground_state": {"method": "r²SCAN", "program": "dft", "energy_above_hull_meV_per_atom": 26, "band_gap_eV": 2.85, "band_gap_with_spin_orbit_eV": 2.82, "magnetic_order": "none"}, "run_times": {"this_property": ["HSE06 single point with band energies, 2 runs (36 atoms): 38 s (12 k-points, bands at 1 k-point) and 66 s (24 k-points, bands at 5 k-points) on 16 vCPUs (AMD EPYC).", "HSE06+SOC single point with band energies (36 atoms, 12 k-points, bands at 1 k-point): 1.8 min on 32 vCPUs (AMD EPYC).", "Together these used 85 vCPU-minutes."]}}